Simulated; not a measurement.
{"formula": "Zr2Mo3Co", "space_group": "P6_3/mmc", "property": "altermagnetism and spin splitting", "method": {"name": "r²SCAN", "program": "dft", "known_error": "Its classing of a given order agreed with a second analysis for all 137 antiferromagnets in our tests, so it is as sure as the calculated order and structure."}, "notes": ["The remaining notes are on the crystal's structure and ground state.", "r²SCAN puts the magnetic metals Cr, Fe and Co too low in energy beside many of their compounds, so one that has been made can seem unstable, most of all where that element is among its competing phases.", "r²SCAN can give a metal moments that are too large, or that the real one lacks, and can choose the wrong order."], "caution": "The crystal's structure or ground state is in some doubt; see the notes after the results.", "structure": {"cell": {"a": 5.201, "c": 8.808}, "sites": [["Zr", "4f", "1/3", "2/3", 0.061], ["Mo", "6h", 0.832, 0.664, 0.25], ["Co", "2a", 0, 0, 0]], "relaxed_in": "r²SCAN", "starting_structure": "a calculated one from the Materials Project"}, "values": {"is_altermagnet": false, "largest_spin_moment_within_a_sphere_μB": 1.55, "best_other_order_less_best_altermagnet_meV_per_magnetic_atom": -81}, "ground_state": {"method": "r²SCAN", "program": "dft", "energy_above_hull_meV_per_atom": 76, "magnetic_order": "antiferromagnetic"}, "notes_on_the_results": {"notes": ["In the calculated order, spins are parallel out to 4.40 Å, and opposed in 2/3 of the Co–Co pairs at 5.20 Å and in 2/3 at 6.82 Å. The real crystal's pattern can be another.", "It isn't an altermagnet, since a translation takes one spin's atoms to the other's, which makes the two spins' bands the same at every k-point. Of the orders that were searched, the best altermagnet lies 81 meV per Co higher. That compares the best order of each sort on the structure and k-points of the search's rougher runs, and so leaves out what each gains by relaxing.", "The remaining notes are on the crystal's structure and ground state.", "Learned potentials relaxed some other structures of this formula and put them higher, and DFT didn't calculate them, so one may still be lower.", "A non-collinear magnetic order, of which none was calculated, is likely to be lower.", "In its magnetic order, a distortion strains the crystal by up to 0.4%, which is averaged out in the structure that is given."]}}